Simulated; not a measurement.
{"material": "amorphous Ge₃₇Sb₂₅S₃₈", "family": "selector and phase-change alloys", "design": {"base": "Ge", "second": "Sb", "second_percent": 25, "third": "S", "third_percent": 38, "fourth": null, "fourth_percent": 0}, "nominal_atomic_percent": {"Ge": 37.0, "S": 38.0, "Sb": 25.0}, "method": "A learned potential (a NEP) cooled 6 melts of about 100 atoms (starting temperature 1200 K) at 0.7 K/ps, under 0.3 GPa, and another, PET-MAD, annealed them. r²SCAN+rVV10 then relaxed each glass's atoms and volume at 0 K. The melts were cooled under a load, which was chosen to bring six trial glasses near their measured densities. So fast a quench leaves more disorder than a real glass has, and the composition may really crystallise or unmix. VASP then calculated the cells in r²SCAN+rVV10 at one k-point, without spin. A cell counts as relaxed if no force is over 0.15 eV/Å. A learned potential proposes how the ions follow a strain or a field, and directions in which it slides are pinned. That can leave one cell's modulus a fifth too high. The moduli are Voigt's averages, an upper bound. Neighbours are counted within 0.4 Å of the sum of their covalent radii but not across four-membered rings, and their means are over the atoms. The mean bond length averages each kind of bond's median. The formation energy is from the elements' crystals and molecules, whose runs had their own cutoff and k-meshes, with no correction. The electrons' responses are plain r²SCAN's. The spectrum is of independent electrons on a finer mesh, with the empty bands raised by HSE06's shift. Tauc's line is fitted where α is 100,000 to 400,000 per cm. The index is at 1550 nm, from that spectrum alone. The index leaves out the defects' absorption, below the Tauc gap or under 0.25 eV in r²SCAN. A nearly gapless cell's index can be a fifth from the others'.", "check_against_measurements": {"summary": "Against measurements on chalcogenide films and glasses, this method's mean error, and its root-mean-square error in a change, were: density 3% low and 4% (32 cases, and 1 with no value); Young's modulus 14% low and 20% (32 cases); index 7% high and 11% (18 cases); dielectric constant κ 4% high and 24% (8 cases, and 2 with no value); Tauc gap 22% low and 29% (27 cases). Over amorphous materials of all sorts, they were 1% high and 2% for 50 bond lengths, and 1% high and 13% for 53 coordination numbers. Between like materials the Tauc gap did no better than predicting no change. There were too few cases to judge dielectric constant κ. No formation energy or thermal conductivity was compared.", "properties": {"density": {"bar": "met", "least_change_taken_as_resolved": "10%"}, "Young's modulus": {"bar": "missed, with an error in a change of 20%, against a bar of 13% and 44% for predicting no change", "least_change_taken_as_resolved": "22%"}, "refractive index": {"bar": "missed, with an error in a change of 11%, against a bar of 3.5% and 22% for predicting no change", "least_change_taken_as_resolved": "13%"}, "mean bond length": {"bar": "missed, with an error in a change of 2.7% among films, against a bar of 2% and 22% for predicting no change", "least_change_taken_as_resolved": "4%"}, "mean coordination number": {"bar": "missed, with an error in a change of 13% (15% among films), against a bar of 10% and 69% for predicting no change", "least_change_taken_as_resolved": "17%"}}, "failed": {"Tauc gap, between like materials": "an error in a change of 29%, against a bar of 9% and 24% for predicting no change"}}, "remarks": ["Tauc's line is fitted to the cells' mean r²SCAN spectrum of independent electrons, raised by that much, where α is 100,000 to 400,000 cm⁻¹."], "caution": "Some of these results are doubtful; see the notes after them.", "density_g_per_cm3": {"mean": 4.418, "standard_error": 0.018, "cells": 6}, "youngs_modulus_gpa": {"mean": 35.831, "standard_error": 1.017, "cells": 6}, "refractive_index": {"mean": 3.8, "standard_error": 0.086, "cells": 4}, "static_dielectric_constant": {"mean": 20.476, "standard_error": 1.337, "cells": 3}, "tauc_gap_ev": {"mean": 0.808, "standard_error": 0.051, "cells": 4}, "mean_coordination": {"mean": 3.0, "standard_error": 0.007, "cells": 6}, "mean_bond_length_angstrom": {"mean": 2.486, "standard_error": 0.002, "cells": 6}, "formation_energy_ev_per_atom": {"mean": -0.083, "standard_error": 0.003, "cells": 6}, "reuss_lower_bound_on_youngs_modulus_gpa": 33.97, "neighbours": {"Ge": {"Ge": {"number": 0.991, "median_distance_angstrom": 2.492}, "S": {"number": 1.928, "median_distance_angstrom": 2.291}, "Sb": {"number": 0.811, "median_distance_angstrom": 2.702}}, "S": {"Ge": {"number": 1.877, "median_distance_angstrom": 2.291}, "Sb": {"number": 0.346, "median_distance_angstrom": 2.504}}, "Sb": {"Ge": {"number": 1.2, "median_distance_angstrom": 2.702}, "S": {"number": 0.527, "median_distance_angstrom": 2.504}, "Sb": {"number": 1.373, "median_distance_angstrom": 2.902}}}, "spectrum": {"note": "Near and below the gap it includes the defect states that so fast a quench leaves.", "photon_energy_ev": [0.3, 0.8, 1.3, 1.8, 2.3, 2.8, 3.3, 3.8], "epsilon_2": [0.0, 0.852, 3.914, 7.515, 10.401, 11.904, 12.391, 12.363]}, "notes_on_the_results": {"remarks": ["Cell 2 gave no response to a field. Its ε∞ was very uneven or far too large, as a level in the gap can make it, and is left out.", "Cell 4's response to a field is kept, but is doubtful. Its gap in r²SCAN is under 0.25 eV on the spectrum's finer mesh, and defect levels often inflate such a cell's ε∞, which here is 14.4.", "Where a cell's gap on that mesh is over 0.25 eV, ε∞ is 12.8, 11.4.", "HSE06's highest filled and lowest empty levels at Γ, which may be a defect's, lie 0.94, 0.82, 0.98, 0.58 eV apart in the cells. It puts the six levels on each side of the gap 0.34 eV further apart, on average, than r²SCAN does.", "The cells' own indices are 3.856, 3.745, 3.590, 3.998, and those cells' mean density is 4.423 g/cm³."]}, "run_times": ["melt and quench on a learned NEP in LAMMPS, and an anneal on PET-MAD-S 1.6, 6 runs (97 to 103 atoms): 1,121 to 1,235 s each on 4 vCPUs (AMD EPYC).", "r²SCAN+rVV10 relaxation in VASP, 6 runs (97 to 103 atoms): 588 to 1,384 s each on 16 vCPUs (AMD EPYC, Intel Xeon).", "r²SCAN response to a field in VASP, 4 runs (97 to 103 atoms): 2,243 to 3,527 s each on 16 vCPUs (AMD EPYC).", "r²SCAN+rVV10 force constants in VASP, 4 runs (97 to 103 atoms): 577 to 701 s each on 16 vCPUs (AMD EPYC).", "r²SCAN+rVV10 elastic constants in VASP, 6 runs (97 to 103 atoms): 634 to 1,469 s each on 16 vCPUs (AMD EPYC, Intel Xeon).", "HSE06 levels in VASP, 4 runs (97 to 103 atoms): 143 to 209 s each on 16 vCPUs (AMD EPYC).", "r²SCAN optical spectrum in VASP, 4 runs (97 to 103 atoms): 408 to 623 s each on 16 vCPUs (AMD EPYC)."]}